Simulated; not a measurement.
{"series": "Permittivity and gap: a (110) superlattice of rutile TiO₂ and HfO₂, stress-free", "what_changes": "the number of planes of each", "about": "These values are gathered from the members' own records, and the series may have further members that aren't given here. A pair of members is compared in the methods that have both. The methods disagree on it if two put it in opposite orders, each by more than any stated margin, and it's otherwise too close to tell if one is within that margin. Signs are counted likewise. A percentage is null where the mean size is within the margin. Agreement between methods doesn't show that they're right.", "quantities": [{"quantity": "1000 over the mean static permittivity", "methods_and_checks": [{"for": ["TiO₂ alone"], "about": "DFT in VASP at 0 K, in small ordered cells, from structures that the learned potential PET-MAD proposed. Each functional has its own relaxations. A ferroelectric cell's permittivity is that of one frozen domain. So a dopant or strain that makes it more polar can lower it here, and yet raise it at room temperature, by bringing the Curie point nearer. No such permittivity has a check against measurements. Of the checks against measurements that bear on such cells, r²SCAN+rVV10 passed 1 and missed 2, as the members' records say. Undoped rutile TiO₂ is much too soft here. Its permittivity in r²SCAN+rVV10 is about 270 along a and 440 along c, against a measured 90 and 167 at room temperature, and 115 and 251 at 4 K (Samara and Peercy). So it probably turns polar too readily with strain or dopants. In PBEsol even the stress-free crystal distorts, by its vibration at (½, ½, ¼), which the real one doesn't."}, {"for": ["3 and 1", "2 and 1", "1 and 1", "2 and 2", "1 and 3"], "about": "DFT in VASP at 0 K, in small ordered cells, from structures that the learned potential PET-MAD proposed. Each functional has its own relaxations. A ferroelectric cell's permittivity is that of one frozen domain. So a dopant or strain that makes it more polar can lower it here, and yet raise it at room temperature, by bringing the Curie point nearer. No such permittivity has a check against measurements. Of the checks against measurements that bear on such cells, r²SCAN+rVV10 passed 1 and missed 2, as the members' records say. None was of a superlattice. Undoped rutile TiO₂ is much too soft here. Its permittivity in r²SCAN+rVV10 is about 270 along a and 440 along c, against a measured 90 and 167 at room temperature, and 115 and 251 at 4 K (Samara and Peercy). So it probably turns polar too readily with strain or dopants. In PBEsol even the stress-free crystal distorts, by its vibration at (½, ½, ¼), which the real one doesn't."}], "members": [{"member": "TiO₂ alone", "note": "Its own record lists a doubt.", "r²SCAN+rVV10": 3.1, "PBEsol": 2.1, "LDA": 4.1}, {"member": "3 and 1", "note": "By formal charges, its ions' shifts give a polarisation in µC/cm² of 7.4 in r²SCAN+rVV10, 8.2 in PBEsol and 7 in the LDA. Its own record lists a doubt.", "r²SCAN+rVV10": 8.5, "PBEsol": 9.5, "LDA": 6.8}, {"member": "2 and 1", "note": "Its own record lists a doubt.", "r²SCAN+rVV10": 13.1, "PBEsol": 13.6, "LDA": 11.6}, {"member": "1 and 1", "note": "By formal charges, its ions' shifts give a polarisation in µC/cm² of 18.4 in r²SCAN+rVV10, 19.4 in PBEsol and 18.8 in the LDA. Its own record lists a doubt.", "r²SCAN+rVV10": 15.6, "PBEsol": 14.5, "LDA": 15.6}, {"member": "2 and 2", "r²SCAN+rVV10": 21.0, "PBEsol": 19.5, "LDA": 19.9}, {"member": "1 and 3", "note": "By formal charges, its ions' shifts give a polarisation in µC/cm² of 8.7 in r²SCAN+rVV10, 8.9 in PBEsol and 9.4 in the LDA. Its own record lists a doubt.", "r²SCAN+rVV10": 33.2, "PBEsol": 32.0, "LDA": 28.5}], "agreement": {"margin": 0.4, "all methods": {"on_each_member's_sign": {"agree": 6, "disagree": 0}, "on_each_pair's_order": {"agree": 15, "disagree": 0}}, "PBEsol against r²SCAN+rVV10": {"on_each_member's_sign": {"agree": 6, "disagree": 0}, "on_each_pair's_order": {"agree": 15, "disagree": 0}, "mean_difference": -0.55, "mean_absolute_difference_as_percent_of_the_mean_size": 6.7, "mean_absolute_difference_in_changes_between_members_as_percent_of_their_mean_size": 9.3}, "LDA against r²SCAN+rVV10": {"on_each_member's_sign": {"agree": 6, "disagree": 0}, "on_each_pair's_order": {"agree": 15, "disagree": 0}, "mean_difference": -1.33, "mean_absolute_difference_as_percent_of_the_mean_size": 10.6, "mean_absolute_difference_in_changes_between_members_as_percent_of_their_mean_size": 17.8}}}, {"quantity": "the gap, in eV", "methods_and_checks": [{"for": ["TiO₂ alone"], "about": "DFT in VASP at 0 K, in small ordered cells, from structures that the learned potential PET-MAD proposed. Each functional has its own relaxations, but for the hybrids and any G₀W₀, which are on the r²SCAN+rVV10 structures. Of the checks against measurements that bear on such cells, HSE06 passed 1 and missed none, as the members' records say."}, {"for": ["3 and 1", "2 and 1", "1 and 1", "2 and 2", "1 and 3"], "about": "DFT in VASP at 0 K, in small ordered cells, from structures that the learned potential PET-MAD proposed. Each functional has its own relaxations, but for the hybrids and any G₀W₀, which are on the r²SCAN+rVV10 structures. Of the checks against measurements that bear on such cells, HSE06 passed 1 and missed none, as the members' records say. None was of a superlattice."}], "members": [{"member": "TiO₂ alone", "note": "Its own record lists a doubt.", "r²SCAN+rVV10": 2.21, "PBEsol": 1.87, "LDA": 1.84, "HSE06": 3.4, "dielectric-dependent hybrid": 3.0, "G₀W₀": 3.56}, {"member": "3 and 1", "note": "Its own record lists a doubt.", "r²SCAN+rVV10": 2.47, "PBEsol": 2.14, "LDA": 2.04, "HSE06": 3.71, "dielectric-dependent hybrid": 3.54}, {"member": "2 and 1", "note": "Its own record lists a doubt.", "r²SCAN+rVV10": 2.58, "PBEsol": 2.23, "LDA": 2.16, "HSE06": 3.8, "dielectric-dependent hybrid": 3.71}, {"member": "1 and 1", "note": "Its own record lists a doubt.", "r²SCAN+rVV10": 2.75, "PBEsol": 2.38, "LDA": 2.33, "HSE06": 4.0, "dielectric-dependent hybrid": 4.04}, {"member": "2 and 2", "r²SCAN+rVV10": 2.7, "PBEsol": 2.35, "LDA": 2.29, "HSE06": 3.93, "dielectric-dependent hybrid": 3.97}, {"member": "1 and 3", "note": "Its own record lists a doubt.", "r²SCAN+rVV10": 2.97, "PBEsol": 2.62, "LDA": 2.56, "HSE06": 4.19, "dielectric-dependent hybrid": 4.41}], "agreement": {"margin": 0.02, "all methods": {"on_each_member's_sign": {"agree": 6, "disagree": 0}, "on_each_pair's_order": {"agree": 15, "disagree": 0}}, "PBEsol against r²SCAN+rVV10": {"on_each_member's_sign": {"agree": 6, "disagree": 0}, "on_each_pair's_order": {"agree": 15, "disagree": 0}, "mean_difference": -0.348, "mean_absolute_difference_as_percent_of_the_mean_size": 13.3, "mean_absolute_difference_in_changes_between_members_as_percent_of_their_mean_size": 4.8}, "LDA against r²SCAN+rVV10": {"on_each_member's_sign": {"agree": 6, "disagree": 0}, "on_each_pair's_order": {"agree": 15, "disagree": 0}, "mean_difference": -0.41, "mean_absolute_difference_as_percent_of_the_mean_size": 15.7, "mean_absolute_difference_in_changes_between_members_as_percent_of_their_mean_size": 7.1}, "HSE06 against r²SCAN+rVV10": {"on_each_member's_sign": {"agree": 6, "disagree": 0}, "on_each_pair's_order": {"agree": 15, "disagree": 0}, "mean_difference": 1.22, "mean_absolute_difference_as_percent_of_the_mean_size": 46.9, "mean_absolute_difference_in_changes_between_members_as_percent_of_their_mean_size": 7.8}, "dielectric-dependent hybrid against r²SCAN+rVV10": {"on_each_member's_sign": {"agree": 6, "disagree": 0}, "on_each_pair's_order": {"agree": 15, "disagree": 0}, "mean_difference": 1.17, "mean_absolute_difference_as_percent_of_the_mean_size": 44.6, "mean_absolute_difference_in_changes_between_members_as_percent_of_their_mean_size": 85.1}}}, {"quantity": "1000 over the static permittivity normal to the layers", "methods_and_checks": ["DFT in VASP at 0 K, in small ordered cells, from structures that the learned potential PET-MAD proposed. Each functional has its own relaxations. A ferroelectric cell's permittivity is that of one frozen domain. So a dopant or strain that makes it more polar can lower it here, and yet raise it at room temperature, by bringing the Curie point nearer. No such permittivity has a check against measurements. Of the checks against measurements that bear on such cells, r²SCAN+rVV10 passed 1 and missed 2, as the members' records say. None was of a superlattice. Undoped rutile TiO₂ is much too soft here. Its permittivity in r²SCAN+rVV10 is about 270 along a and 440 along c, against a measured 90 and 167 at room temperature, and 115 and 251 at 4 K (Samara and Peercy). So it probably turns polar too readily with strain or dopants. In PBEsol even the stress-free crystal distorts, by its vibration at (½, ½, ¼), which the real one doesn't."], "members": [{"member": "3 and 1", "note": "By formal charges, its ions' shifts give a polarisation in µC/cm² of 7.4 in r²SCAN+rVV10, 8.2 in PBEsol and 7 in the LDA. Its own record lists a doubt.", "r²SCAN+rVV10": 12.1, "PBEsol": 10.9, "LDA": 10.1}, {"member": "2 and 1", "note": "Its own record lists a doubt.", "r²SCAN+rVV10": 16.7, "PBEsol": 15.2, "LDA": 15.1}, {"member": "1 and 1", "note": "By formal charges, its ions' shifts give a polarisation in µC/cm² of 18.4 in r²SCAN+rVV10, 19.4 in PBEsol and 18.8 in the LDA. Its own record lists a doubt.", "r²SCAN+rVV10": 23.8, "PBEsol": 21.9, "LDA": 22.3}, {"member": "2 and 2", "r²SCAN+rVV10": 24.6, "PBEsol": 22.5, "LDA": 23.0}, {"member": "1 and 3", "note": "By formal charges, its ions' shifts give a polarisation in µC/cm² of 8.7 in r²SCAN+rVV10, 8.9 in PBEsol and 9.4 in the LDA. Its own record lists a doubt.", "r²SCAN+rVV10": 33.8, "PBEsol": 31.0, "LDA": 31.9}], "agreement": {"margin": 0.5, "all methods": {"on_each_member's_sign": {"agree": 5, "disagree": 0}, "on_each_pair's_order": {"agree": 10, "disagree": 0}}, "PBEsol against r²SCAN+rVV10": {"on_each_member's_sign": {"agree": 5, "disagree": 0}, "on_each_pair's_order": {"agree": 10, "disagree": 0}, "mean_difference": -1.9, "mean_absolute_difference_as_percent_of_the_mean_size": 8.6, "mean_absolute_difference_in_changes_between_members_as_percent_of_their_mean_size": 7.4}, "LDA against r²SCAN+rVV10": {"on_each_member's_sign": {"agree": 5, "disagree": 0}, "on_each_pair's_order": {"agree": 10, "disagree": 0}, "mean_difference": -1.72, "mean_absolute_difference_as_percent_of_the_mean_size": 7.7, "mean_absolute_difference_in_changes_between_members_as_percent_of_their_mean_size": 2.5}}}, {"quantity": "the permittivity between fields of ±1 MV/cm normal to the layers", "methods_and_checks": ["DFT in VASP at 0 K, in small ordered cells, from structures that the learned potential PET-MAD proposed. Each functional has its own relaxations. Of the checks against measurements that bear on such cells, r²SCAN+rVV10 passed none and missed 1, as the members' records say. None was of a superlattice."], "members": [{"member": "3 and 1", "note": "Its own record lists a doubt.", "r²SCAN+rVV10": 80.3, "PBEsol": 89.2, "LDA": 93.8}, {"member": "2 and 1", "note": "Its own record lists a doubt.", "r²SCAN+rVV10": 59.0, "PBEsol": 65.1, "LDA": 65.6}, {"member": "1 and 1", "note": "Its own record lists a doubt.", "r²SCAN+rVV10": 41.9, "PBEsol": 45.6, "LDA": 44.5}, {"member": "2 and 2", "r²SCAN+rVV10": 40.4, "PBEsol": 44.2, "LDA": 43.3}, {"member": "1 and 3", "note": "Its own record lists a doubt.", "r²SCAN+rVV10": 29.4, "PBEsol": 32.3, "LDA": 31.3}], "agreement": {"margin": 2.4, "all methods": {"on_each_member's_sign": {"agree": 5, "disagree": 0}, "on_each_pair's_order": {"agree": 9, "disagree": 0, "too_close_to_tell": 1}}, "PBEsol against r²SCAN+rVV10": {"on_each_member's_sign": {"agree": 5, "disagree": 0}, "on_each_pair's_order": {"agree": 9, "disagree": 0, "too_close_to_tell": 1}, "mean_difference": 5.08, "mean_absolute_difference_as_percent_of_the_mean_size": 10.1, "mean_absolute_difference_in_changes_between_members_as_percent_of_their_mean_size": 12.0}, "LDA against r²SCAN+rVV10": {"on_each_member's_sign": {"agree": 5, "disagree": 0}, "on_each_pair's_order": {"agree": 9, "disagree": 0, "too_close_to_tell": 1}, "mean_difference": 5.5, "mean_absolute_difference_as_percent_of_the_mean_size": 11.0, "mean_absolute_difference_in_changes_between_members_as_percent_of_their_mean_size": 22.6}}}]}